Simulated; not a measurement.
{"formula": "Rb2ScPaSe4", "space_group": "P2/m", "property": "orbital make-up of the electronic states", "method": {"name": "r²SCAN+rVV10, with Löwdin's projections of the states", "program": "our DFT code", "known_error": "In our tests on 61 crystals, our DFT code and VASP agreed within 0.05 eV on a centre and 1 point on a share nine times in ten, but another choice of orbitals often changes a share by 10 to 60% of itself, and typically moves a centre by 0.1 eV, or by 0.3 for an early metal's d and 0.7 for a metal's p."}, "notes": ["Our DFT code projects the states on free atoms' orbitals, made orthogonal by Löwdin's method, and our own script averages over energy, so counts and shares are approximate.", "A shell's centre is the mean energy of the middle 80% of its filled states, over all its element's atoms, and its marks are the means around their 10% and 90% points. Its count includes its share of the bonds, so a formally empty shell has one too.", "Energies are from the Fermi level, and states are counted down to −12 eV, or −17 for Rb 4p, Sc 3d, Pa 6d and Se 4p. A shell may have gaps between its marks, so its centre is a mean and needn't be a level. Weight in a distant band can pull a mark far out, and the centre too.", "In reality the 5f states of Pa are much changed by spin–orbit coupling and by correlation, which are left out, so their figures are only a rough guide.", "Densities of states are of both spins, and are converged to about 5%, except beside narrow peaks and in dips. Those at the Fermi level are averaged over about 0.1 eV, so beside a steep edge they take in its tail.", "The empty d shell of Rb isn't projected on, though those of Ca, Sr and Ba are. So the other atoms' figures take in part of that weight, and can read up to about a fifth higher than they would beside one of those three.", "The rest of the states lies in shells that aren't named, such as most elements' outer s, or in no orbital, as between the atoms. Most metals' empty p shells aren't projected on, so their neighbours' counts and shares take in part of that weight.", "The d shells of Sc and Pa are wide enough to take in part of the neighbours' states, so their weight in the filled states and at the Fermi level can be too high.", "These states are calculated without spin–orbit coupling, which would split Rb 4p and Se 4p.", "The remaining notes are on the crystal's structure and ground state.", "Few compounds of Pa have been made, so a missing competing phase is likelier than usual.", "A partly filled 5f shell has several states in r²SCAN, and a calculation can end in one that is up to 0.1 eV per atom above the lowest, with another gap and another ranking of the magnetic orders.", "r²SCAN puts the filled 5f levels of protactinium too high and the empty ones too low, which can close a gap.", "r²SCAN+rVV10 can give a metal moments that are too large, or that the real one lacks, and can choose the wrong order."], "caution": "The crystal's structure or ground state is in some doubt; see the notes after the results.", "structure": {"cell": {"a": 7.13, "b": 4.068, "c": 8.305, "beta": 106.1}, "sites": [["Rb", "1a", 0, 0, 0], ["Rb", "1e", 0.5, 0.5, 0], ["Sc", "1f", 0, 0.5, 0.5], ["Pa", "1g", 0.5, 0, 0.5], ["Se", "2m", 0.2201, 0, 0.6923], ["Se", "2n", 0.2528, 0.5, 0.2981]], "relaxed_in": "r²SCAN+rVV10", "starting_structure": "a calculated one from the Alexandria database"}, "values": {"filled_shells": {"Rb 4p": {"electrons_per_atom": 6.0, "centre_eV": -12.74, "lower_mark_eV": -13.4, "upper_mark_eV": -12.4}, "Sc 3d": {"electrons_per_atom": 1.6, "centre_eV": null, "lower_mark_eV": null, "upper_mark_eV": -0.2}, "Pa 6d": {"electrons_per_atom": 2.6, "centre_eV": null, "lower_mark_eV": null, "upper_mark_eV": -1.0}, "Pa 5f": {"electrons_per_atom": 1.8, "centre_eV": -1.17, "lower_mark_eV": -3.6, "upper_mark_eV": -0.1}, "Se 4p": {"electrons_per_atom": 4.8, "centre_eV": -3.78, "lower_mark_eV": -5.0, "upper_mark_eV": -2.8}}, "states_at_the_fermi_level_per_eV_per_atom": 0.38, "mean_states_per_eV_per_atom_in_ranges_from_the_fermi_level": {"−1.5 to 0 eV": 0.17, "−0.3 to 0 eV": 0.52, "0 to 0.3 eV": 0.37, "0 to 1.5 eV": 1.19}, "shares_at_the_fermi_level_percent": {"Pa 5f": 48, "Sc 3d": 27, "Pa 6d": 13, "Se 4p": 5, "the rest": 7}, "states_at_the_fermi_level_per_eV_per_atom_of_its_element": {"Sc 3d": 0.8, "Pa 6d": 0.4, "Pa 5f": 1.45, "Se 4p": 0.039}}, "ground_state": {"method": "r²SCAN+rVV10", "program": "our DFT code", "energy_above_hull_meV_per_atom": 32, "magnetic_order": "antiferromagnetic"}, "notes_on_the_results": {"notes": ["Part of Sc 3d lies far down, among the s bands, which pull its lower mark down to −8.3 eV, and can pull its centre too, which comes out at −3.38 eV, so neither is given as a value.", "Part of Pa 6d lies far down, among the s bands, which pull its lower mark down to −13.8 eV, and can pull its centre too, which comes out at −4.92 eV, so neither is given as a value.", "Within 1.5 eV of the Fermi level the density of states, per eV and atom and averaged over about 0.1 eV, is highest (2.11) at +1.45 eV. Unaveraged, it is under 0.002, as in a gap or a very light band, from about −2.32 to −0.47 eV.", "The remaining notes are on the crystal's structure and ground state.", "The ground state's moments on protactinium are the spins alone, without the orbital moments that spin–orbit coupling brings. The real moments on protactinium, and their order, may be quite different, or they may vanish.", "Spin–orbit coupling takes the ground state's density of states at the Fermi level from 0.38 to 0.46 per eV per atom."]}, "run_times": {"this_property": ["Our DFT code, r²SCAN+rVV10 single point with density of states (16 atoms, 135 k-points, 800-point k-mesh for the density of states, spin-polarised): 2.5 min on 16 vCPUs (AMD EPYC)."]}}